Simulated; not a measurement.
{"formula": "Ca2VF8", "space_group": "C2/m", "property": "refractive index and optical absorption", "method": {"name": "r²SCAN+U by independent particles, moved to HSE06's gap, without excitons, local fields, phonons or spin–orbit coupling", "program": "dft", "known_error": "We have no test on magnets, and in our tests on 54 other crystals with direct gaps over 1.2 eV, it missed the refractive index measured below the gap by 3% on average."}, "notes": ["The onsets share the error of HSE06's gap. In our tests on 44 magnetic insulators of 3d metals, HSE06 missed the measured gap, mostly an edge of absorption, by 0.7 eV on average, and was usually too wide.", "Coordinates of k are in the reciprocal axes of the conventional cell.", "The remaining notes are on the crystal's structure and ground state.", "In our tests on five chlorides and bromides, the gap in r²SCAN with a U was up to 1.5 eV too narrow. We have tested no fluoride, whose gap may be several eV too narrow.", "r²SCAN+U can choose the wrong magnetic order, or give one to a crystal that really has none.", "A U can give moments to a compound with one d electron that really has none, as it does the metal SrVO₃, and VO₂, whose ions really pair."], "caution": "Some of these results are doubtful; see the notes after them.", "structure": {"cell": {"a": 9.479, "b": 7.186, "c": 4.497, "beta": 109.93}, "sites": [["Ca", "4i", 0.3414, 0, 0.6389], ["V", "2a", 0, 0, 0], ["F", "4i", 0.1178, 0, 0.7677], ["F", "4i", 0.4075, 0, 0.1899], ["F", "8j", 0.1288, 0.1796, 0.2631]], "relaxed_in": "r²SCAN+U (U = 1 eV on V)", "starting_structure": "a guess, made by putting other elements into another crystal's structure, and relaxing or resizing it with learned potentials"}, "values": {"refractive_index_at_long_wavelengths": 1.54, "electronic_permittivity": 2.37, "refractive_index_at_589_nm": 1.55, "refractive_index_at_589_nm_by_polarisation": {"along b": 1.51, "at 47° from c": 1.54, "at 27° from a": 1.61}, "birefringence_at_long_wavelengths": 0.092, "birefringence_at_589_nm": 0.099, "abbe_number": 51, "onset_of_direct_absorption_at_1_per_μm_eV": 5.28, "onset_above_band_gap_eV": 1.62, "onset_of_direct_absorption_at_10_per_μm_eV": 6.22, "direct_absorption_at_589_nm_per_μm": 0, "efficiency_of_an_ideal_solar_cell_0.5_μm_thick_by_direct_absorption_percent": 0.1}, "ground_state": {"method": "r²SCAN+U", "program": "dft", "energy_above_hull_meV_per_atom": 0, "magnetic_order": "ferromagnetic", "kind_of_order_is_decided_in_this_method": false}, "notes_on_the_results": {"notes": ["Every transition is moved up by 1.94 eV, which makes the least direct gap 3.69 eV, as in HSE06. The band gap in HSE06 is 3.66 eV, and without phonons nothing is absorbed between the two.", "The transition across r²SCAN+U's least direct gap, at the zone-boundary point k = (0.5, 0.5, −0.5), is forbidden or nearly so: its Kane energy 2|p|²/m is under 0.01 eV. No transition at that point up to 3.0 eV higher has a mean Kane energy of 1 eV.", "Direct absorption that is under 1 per μm, but can still matter in a thick piece, begins at the least direct gap of 3.69 eV.", "Some polarisation reaches 1 per μm at 5.25 eV, and at 5.50 eV all of them do, a spread of 0.25 eV. The first polarisation lies along a and the last nearly perpendicular to the ab plane, 87° apart.", "Up to 11 eV, the mean ε₂, smoothed by 0.1 eV, has 7 peaks, of which the lowest in energy and the most prominent are 0.30 at 5.4 eV, 1.8 at 7.2 eV, 1.2 at 8.0 eV and 2.0 at 9.8 eV.", "The shift exceeds the gap that it corrects, so the strength of the absorption near the edge is uncertain. Where that absorption is strong, the index is uncertain too, even at long wavelengths. In a magnet one shift for all transitions is crude, and those within an ion's own shell, which colour many such crystals, are missing.", "The remaining notes are on the crystal's structure and ground state.", "The magnetic order is undecided, since the lowest states are too close to rank with confidence."]}, "run_times": {"this_property": ["HSE06 single point with band energies (11 atoms, 60 k-points, bands at 5 k-points, spin-polarised): 40 s on 16 vCPUs (AMD EPYC).", "r²SCAN+U single point with independent-particle optics, 2 runs (11 atoms, 288 k-points, spin-polarised): 31 s (1 k-point for the optics, 31 empty bands) and 2.8 min (48 empty bands, k·p interpolation between the k-points) on 16 vCPUs (AMD EPYC).", "Together these used 63 vCPU-minutes."]}}